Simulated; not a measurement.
{"formula": "Mo2GaC", "space_group": "C2/m", "property": "relaxed structure and formation energy", "method": {"name": "r²SCAN", "program": "dft", "known_error": "On alloys and other crystals with few anions or none in our tests, it missed measured formation enthalpies by 0.05 eV per atom and volumes by 1.5% on average. Its competing phases and elements may have used any of our builds. Put on one zero, their energies agreed within 0.13 meV per atom in nine of ten, but about one magnetic run in fifty ended in another state."}, "notes": ["A learned potential took the relaxation's first steps, and DFT finished it. No distortion of lower symmetry was looked for, except any that an order of spins or orbitals brings, so the crystal may be unstable against one.", "The hull is built from a list of measured and predicted phases of these elements, in the same method. Most of those were relaxed by a learned potential and then loosely by DFT, which in a few left the potential's cell as it was.", "In our tests the cohesive energies of 22 transition metals missed by 0.4 eV per atom on average, and a compound carries its elements' errors in proportion.", "The states at the Fermi level are averaged over about 0.1 eV.", "A label such as Mo1 counts that element's sites, in the structure's order.", "The formation energy is relative to bcc Mo, α-Ga and graphite."], "structure": {"cell": {"a": 13.51, "b": 3.007, "c": 5.283, "beta": 97.39}, "sites": [["Mo", "4i", 0.1524, 0, 0.0452], ["Mo", "4i", 0.33, 0, 0.4403], ["Ga", "4i", 0.4994, 0, 0.2486], ["C", "4i", 0.2527, 0, 0.7651]], "relaxed_in": "r²SCAN", "before_relaxation": {"source": "a calculated one from the Alexandria database", "space_group": "C2/m", "cell": {"a": 13.66, "b": 3.02, "c": 5.315, "beta": 97.41}, "sites": [["Mo", "4i", 0.1538, 0, 0.0469], ["Mo", "4i", 0.3302, 0, 0.4394], ["Ga", "4i", 0.4994, 0, 0.2484], ["C", "4i", 0.2528, 0, 0.7634]]}}, "values": {"formation_energy_eV_per_atom": -0.084, "energy_above_hull_meV_per_atom": 88, "cohesive_energy_eV_per_atom": 5.51, "band_gap_eV": 0.0, "states_at_fermi_level_per_eV_per_atom": 0.52, "unenhanced_sommerfeld_coefficient_mJ_per_K2_per_mol_of_atoms": 1.22, "density_g_per_cm3": 8.54, "volume_Å3_per_atom": 13.3, "magnetic_order": "none", "dimensions_of_bonding": 3, "is_polar": false, "nearest_neighbours_Å": {"Mo–C": 2.09, "Mo–Ga": 2.62}, "neighbours": {"Mo1": "3 C (1 at 2.13 and 2 at 2.14 Å), 4 Ga (2 at 2.84 and 2 at 2.87 Å) and 9 Mo at 2.97 to 3.13 Å", "Mo2": "3 C (2 at 2.09 and 1 at 2.12 Å), 2 Ga at 2.62 and 2.65 Å and 9 Mo at 2.77 to 3.09 Å", "Ga": "6 Mo at 2.62 to 2.87 Å and 4 Ga (1 at 2.63, 1 at 2.65 and 2 at 3.01 Å)", "C": "6 Mo at 2.09 to 2.14 Å [CMo₆ octahedron, angles 82 to 94°]"}, "lowest_mixture_of_other_formulas": [{"formula": "MoC", "space_group": "P-6m2", "share_of_atoms": 0.5, "formation_energy_eV_per_atom": -0.159, "structure_is_from": "the Materials Project"}, {"formula": "MoGa2", "space_group": "Cmcm", "share_of_atoms": 0.3, "formation_energy_eV_per_atom": -0.184, "structure_is_from": "Alexandria"}, {"formula": "Mo3Ga", "space_group": "Pm-3n", "share_of_atoms": 0.2, "formation_energy_eV_per_atom": -0.187, "structure_is_from": "the Materials Project"}], "energy_above_that_mixture_meV_per_atom": 88}, "measured": ["Measured on Mo2GaC (MAX phase, P63/mmc): band gap 0 eV (a metal, no gap).", "Measured on Mo2GaC (P63/mmc): band gap 0 eV (a metal, no gap).", "Measured on Mo2GaC (P63/mmc): density 8.79 g/cm³ (theoretical density from lattice parameters)."], "notes_on_the_results": {"notes": ["Through its 3 C, each Mo shares edges with 3 Mo, and corners with 9 Mo (Mo–C–Mo 89 to 175°). That count leaves out Ga.", "Another structure of this formula, one from the Materials Project in space group P6_3/mmc, lies 41 meV per atom below the crystal. That structure has a formation energy of −0.125 eV per atom and 13.3 Å³ per atom, and is listed with 8 atoms in its primitive cell. On its own mesh of k-points, that structure's gap is zero in r²SCAN. The Materials Project or the COD lists a sample in that space group.", "No lower state came from starting with parallel or opposed spins."]}, "run_times": {"relaxation_and_ground_state": ["The learned potential PET-MAD, first guess at the structure, which DFT may not use (8 atoms): 12 s on 4 vCPUs (AMD EPYC).", "r²SCAN single point, 3 runs (8 atoms): from 12 s (360 k-points, light settings) to 14 s (96 k-points, spin-polarised) on 4 vCPUs (AMD EPYC), summing to 38 s.", "r²SCAN single point, 9 runs: from 6 s (8 atoms, 360 k-points, spin-polarised, light settings) to 15 s (16 atoms, 192 k-points, spin-polarised, light settings) on 16 vCPUs (AMD EPYC), summing to 87 s.", "r²SCAN relaxation, 2 runs (8 atoms): 12 s (384 k-points, 7 steps) and 14 s (864 k-points, 4 steps) on 16 vCPUs (AMD EPYC).", "r²SCAN single point with band energies (8 atoms, 450 k-points, bands at 577 k-points): 9 s on 16 vCPUs (AMD EPYC).", "Together these used 36 vCPU-minutes."]}}